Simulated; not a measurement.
{"pair": "P–Hg", "atomic_numbers": [15, 80], "series": ["Short-range repulsion between P and another atom", "Short-range repulsion between Hg and another atom"], "about": "The energy of two neutral atoms as they're pushed together, over that of the separate atoms in the same method. It sets how an ion scatters and slows in plasma etching, sputtering and implantation. Each value is that of the lowest electronic state found with the nuclei at rest. A real collision can be too fast to stay in that state, and can eject electrons, and in a solid the neighbours change the last few eV.", "method": "All-electron calculations in PySCF, spin-unrestricted, with scalar relativity (spin-free X2C), Gaussian nuclei, density fitting and no spin–orbit coupling. The basis is Dyall's uncontracted all-electron triple-zeta one, to which we added even-tempered diffuse functions, and d and f functions in its gaps. It has no counterpoise correction. Of the functionals, r²SCAN is the main one, and only ωB97M-V has a term for dispersion.", "search": "At each distance r²SCAN searched the spins and the numbers of filled σ, π, δ and φ orbitals, in the like double-zeta basis, with real orbitals and the symmetry C2v. It moved one electron at a time, tried the neighbouring distances' configurations and orbitals, and tried opposite spins on the two atoms. The other methods ranked up to twelve of its configurations within 2 eV of its lowest, in that basis. Its own lowest few and each of theirs were then run in the triple-zeta basis, where each method gives its lowest. They all start from r²SCAN's orbitals, so they can miss a state that it puts higher or lacks, as where Hartree–Fock would part the two spins further, or slide into another of the same symmetry. No solution's stability was tested, so one may be a saddle point, and too high. For each free atom, up to eight within 2 eV were run in every method. A d-block atom was also run from every high-spin filling of its s and d orbitals, and of their hybrids. Under about 100 eV, Hartree–Fock then made a like search of its own for the pair, and gives the lower of its two results. MP2 and CCSD(T) weren't run on that search's states.", "correlated_methods": "CCSD(T) is unrestricted MP2 in the triple-zeta basis, plus the difference between CCSD(T) and MP2 in the double-zeta one, without its highest empty orbitals. For the pair it's the lowest over the configurations that are lowest in r²SCAN, ωB97M-V or MP2. A run with an amplitude over 0.6 has broken down, and isn't counted, for the pair or for an atom. CCSD(T) also needs the same Hartree–Fock determinant in both bases. So under 100 eV it isn't given where a jump in the difference between their MP2 correlation energies suggests otherwise, as at about 0.2% of points. MP2 and CCSD(T) correlate the outer 17 of the 95 electrons, and are given only at distances where a gap still lies between those and the rest. In MP2 tests of four heavy pairs that freeze shallow shells, that raised the repulsion by up to 4% at 20 to 110 eV, and by up to 16% at a few eV.", "formulas": "ZBL, Kr–C and Molière aren't calculations of this pair. They're the general screened Coulomb formulas that simulators of sputtering and implantation use, with the last two on Firsov's screening length, as in SDTrimSP's manual (Mutzke et al., report IPP 2019-02).", "numerical_checks": "A sample of 89 pairs was searched again, about twice as widely. Atoms with open d shells are the hardest to search, and there is one such atom in 39 of those pairs, and two in 14. Of the sample's 1845 distances, the second search was over 0.05 eV lower at 5 (at worst by 0.08 eV, for Mg–La at 2.2 Å, or 4% of its energy of 2.11 eV), and the first at 4 (at worst by 0.12 eV, for Br–Zr at 2 Å, or 7.1% of its energy of -1.67 eV). At 24 test geometries of 12 pairs, a much finer grid, exact integrals on the same density, and dropping fewer nearly dependent functions each moved r²SCAN's repulsion by at most 0.004 eV, and at most 0.7%.", "lab_check": "This sort of pair hasn't been checked against measurements, which we have only for pairs of noble gases. Pairs of noble gases missed our check against 26 curves of 14 pairs, which were fitted to the scattering of fast beams between 1954 and 1974, and mostly come from one review (Leonas, Sov. Phys. Usp. 15, 266 (1973)). At the middles of those curves, from 0.4 to 78 eV, r²SCAN's closest approach is off by a mean 5.4% (the mark was 5%, the signed mean is +3.7% and the worst 13%), CCSD(T)'s by 5.4% and the ZBL formula's by 9.7%. In its changes between pairs, of a mean 0.61 Å, r²SCAN is off by 21% (the mark was a third), with the right sign in 219 of the 222 over 0.1 Å.", "free_atoms_in_r²SCAN": {"P": {"spin": 3, "highest_filled_level_eV": -6.68}, "Hg": {"spin": 0, "highest_filled_level_eV": -7.01}}, "energies_eV": [{"distance_Å": 0.25, "r²SCAN": 11086.5, "LDA": 11067.7, "PBE0": 11082.3, "ωB97M-V": 11085.7, "Hartree–Fock": 11095.2, "ZBL": 11870.1, "Kr–C": 11035.1, "Molière": 11206.7}, {"distance_Å": 0.3, "r²SCAN": 7105.7, "LDA": 7089.8, "PBE0": 7102.3, "ωB97M-V": 7105.2, "Hartree–Fock": 7112.6, "ZBL": 7643.0, "Kr–C": 7096.9, "Molière": 7510.8}, {"distance_Å": 0.35, "r²SCAN": 4787.9, "LDA": 4773.9, "PBE0": 4785.1, "ωB97M-V": 4787.7, "Hartree–Fock": 4794.4, "ZBL": 5140.7, "Kr–C": 4757.1, "Molière": 5263.8}, {"distance_Å": 0.4, "r²SCAN": 3335.2, "LDA": 3323.1, "PBE0": 3332.9, "ωB97M-V": 3335.2, "Hartree–Fock": 3341.1, "ZBL": 3577.4, "Kr–C": 3292.1, "Molière": 3804.9}, {"distance_Å": 0.45, "r²SCAN": 2371.1, "LDA": 2360.9, "PBE0": 2369.3, "ωB97M-V": 2371.1, "Hartree–Fock": 2375.8, "ZBL": 2558.5, "Kr–C": 2337.6, "Molière": 2811.6}, {"distance_Å": 0.5, "r²SCAN": 1720.5, "LDA": 1711.8, "PBE0": 1719.1, "ωB97M-V": 1720.5, "Hartree–Fock": 1724.3, "MP2": 1723.2, "CCSD(T)": 1723.5, "ZBL": 1870.9, "Kr–C": 1695.7, "Molière": 2111.6}, {"distance_Å": 0.6, "r²SCAN": 966.5, "LDA": 959.7, "PBE0": 965.7, "ωB97M-V": 966.5, "Hartree–Fock": 970.2, "MP2": 969.0, "CCSD(T)": 969.3, "ZBL": 1054.0, "Kr–C": 939.3, "Molière": 1232.6}, {"distance_Å": 0.7, "r²SCAN": 579.5, "LDA": 574.1, "PBE0": 579.1, "ωB97M-V": 579.7, "Hartree–Fock": 583.6, "MP2": 582.0, "CCSD(T)": 582.4, "ZBL": 625.8, "Kr–C": 548.5, "Molière": 742.6}, {"distance_Å": 0.8, "r²SCAN": 356.2, "LDA": 351.8, "PBE0": 356.0, "ωB97M-V": 356.4, "Hartree–Fock": 360.2, "MP2": 358.3, "CCSD(T)": 358.8, "ZBL": 386.3, "Kr–C": 332.9, "Molière": 457.3}, {"distance_Å": 0.9, "r²SCAN": 220.4, "LDA": 216.9, "PBE0": 220.3, "ωB97M-V": 220.4, "Hartree–Fock": 223.6, "MP2": 221.6, "CCSD(T)": 222.1, "ZBL": 245.8, "Kr–C": 208.0, "Molière": 286.2}, {"distance_Å": 1.0, "r²SCAN": 137.5, "LDA": 134.7, "PBE0": 137.5, "ωB97M-V": 137.6, "Hartree–Fock": 140.3, "MP2": 138.2, "CCSD(T)": 138.7, "ZBL": 160.3, "Kr–C": 132.8, "Molière": 181.4}, {"distance_Å": 1.1, "r²SCAN": 87.26, "LDA": 84.97, "PBE0": 87.35, "ωB97M-V": 87.36, "Hartree–Fock": 89.87, "MP2": 87.58, "CCSD(T)": 88.14, "ZBL": 106.9, "Kr–C": 86.13, "Molière": 116.1}, {"distance_Å": 1.2, "r²SCAN": 56.27, "LDA": 54.31, "PBE0": 56.4, "ωB97M-V": 56.37, "Hartree–Fock": 58.83, "MP2": 56.41, "CCSD(T)": 57.01, "ZBL": 72.61, "Kr–C": 56.58, "Molière": 74.94}, {"distance_Å": 1.3, "r²SCAN": 36.6, "LDA": 34.88, "PBE0": 36.77, "ωB97M-V": 36.71, "Hartree–Fock": 39.19, "MP2": 36.69, "CCSD(T)": 37.29, "ZBL": 50.2, "Kr–C": 37.53, "Molière": 48.71}, {"distance_Å": 1.4, "r²SCAN": 23.81, "LDA": 22.28, "PBE0": 24.0, "ωB97M-V": 23.94, "Hartree–Fock": 26.42, "MP2": 23.91, "CCSD(T)": 24.49, "ZBL": 35.26, "Kr–C": 25.09, "Molière": 31.85}, {"distance_Å": 1.5, "r²SCAN": 15.38, "LDA": 14.0, "PBE0": 15.58, "ωB97M-V": 15.52, "Hartree–Fock": 17.95, "MP2": 15.52, "CCSD(T)": 16.05, "ZBL": 25.13, "Kr–C": 16.88, "Molière": 20.94}, {"distance_Å": 1.6, "r²SCAN": 9.788, "LDA": 8.556, "PBE0": 9.989, "ωB97M-V": 9.942, "Hartree–Fock": 12.29, "MP2": 9.981, "CCSD(T)": 10.45, "ZBL": 18.15, "Kr–C": 11.42, "Molière": 13.82}, {"distance_Å": 1.8, "r²SCAN": 3.723, "LDA": 2.72, "PBE0": 3.902, "ωB97M-V": 3.876, "Hartree–Fock": 5.979, "MP2": 4.01, "CCSD(T)": 4.326, "ZBL": 9.803, "Kr–C": 5.289, "Molière": 6.092}, {"distance_Å": 2.0, "r²SCAN": 1.3, "LDA": 0.462, "PBE0": 1.435, "ωB97M-V": 1.419, "Hartree–Fock": 2.791, "MP2": 1.64, "CCSD(T)": 1.819, "ZBL": 5.508, "Kr–C": 2.483, "Molière": 2.719}, {"distance_Å": 2.2, "r²SCAN": 0.368, "LDA": -0.194, "PBE0": 0.519, "ωB97M-V": 0.572, "Hartree–Fock": 1.327, "MP2": 0.961, "CCSD(T)": 0.901, "ZBL": 3.193, "Kr–C": 1.178, "Molière": 1.226}, {"distance_Å": 2.4, "r²SCAN": -0.069, "LDA": -0.425, "PBE0": 0.048, "ωB97M-V": 0.102, "Hartree–Fock": 0.722, "MP2": 0.468, "CCSD(T)": 0.367, "ZBL": 1.896, "Kr–C": 0.564, "Molière": 0.557}, {"distance_Å": 2.6, "r²SCAN": -0.184, "LDA": -0.492, "PBE0": -0.094, "ωB97M-V": -0.042, "Hartree–Fock": 0.479, "MP2": 0.248, "CCSD(T)": 0.159, "ZBL": 1.147, "Kr–C": 0.272, "Molière": 0.255}], "closest_approach": {"about": "The turning point of a head-on collision with that energy in the centre-of-mass frame, by interpolating each method's energies.", "values": [{"energy_eV": 1, "distance_Å": {"r²SCAN": 2.048, "LDA": 1.926, "PBE0": 2.076, "ωB97M-V": 2.081, "Hartree–Fock": 2.286, "MP2": 2.187, "CCSD(T)": 2.172, "ZBL": 2.656, "Kr–C": 2.244, "Molière": 2.251}, "formulas'_errors_in_%_of_r²SCAN's_distance": {"ZBL": 29.7, "Kr–C": 9.6, "Molière": 10.0}, "of_the_methods_but_Hartree–Fock": {"spread_in_%_of_r²SCAN's_distance": 12.7, "against_ZBL": "all stop the atoms closer together"}}, {"energy_eV": 3, "distance_Å": {"r²SCAN": 1.843, "LDA": 1.785, "PBE0": 1.854, "ωB97M-V": 1.851, "Hartree–Fock": 1.981, "MP2": 1.861, "CCSD(T)": 1.882, "ZBL": 2.224, "Kr–C": 1.95, "Molière": 1.975}, "formulas'_errors_in_%_of_r²SCAN's_distance": {"ZBL": 20.7, "Kr–C": 5.8, "Molière": 7.2}, "of_the_methods_but_Hartree–Fock": {"spread_in_%_of_r²SCAN's_distance": 5.3, "against_ZBL": "all stop the atoms closer together"}}, {"energy_eV": 10, "distance_Å": {"r²SCAN": 1.595, "LDA": 1.569, "PBE0": 1.6, "ωB97M-V": 1.599, "Hartree–Fock": 1.657, "MP2": 1.6, "CCSD(T)": 1.61, "ZBL": 1.793, "Kr–C": 1.634, "Molière": 1.679}, "formulas'_errors_in_%_of_r²SCAN's_distance": {"ZBL": 12.4, "Kr–C": 2.4, "Molière": 5.2}, "of_the_methods_but_Hartree–Fock": {"spread_in_%_of_r²SCAN's_distance": 2.5, "against_ZBL": "all stop the atoms closer together"}}, {"energy_eV": 30, "distance_Å": {"r²SCAN": 1.346, "LDA": 1.334, "PBE0": 1.348, "ωB97M-V": 1.347, "Hartree–Fock": 1.367, "MP2": 1.347, "CCSD(T)": 1.352, "ZBL": 1.447, "Kr–C": 1.355, "Molière": 1.414}, "formulas'_errors_in_%_of_r²SCAN's_distance": {"ZBL": 7.5, "Kr–C": 0.7, "Molière": 5.0}, "of_the_methods_but_Hartree–Fock": {"spread_in_%_of_r²SCAN's_distance": 1.3, "against_ZBL": "all stop the atoms closer together"}}, {"energy_eV": 100, "distance_Å": {"r²SCAN": 1.07, "LDA": 1.064, "PBE0": 1.07, "ωB97M-V": 1.07, "Hartree–Fock": 1.076, "MP2": 1.071, "CCSD(T)": 1.072, "ZBL": 1.117, "Kr–C": 1.065, "Molière": 1.134}, "formulas'_errors_in_%_of_r²SCAN's_distance": {"ZBL": 4.4, "Kr–C": -0.4, "Molière": 6.0}, "of_the_methods_but_Hartree–Fock": {"spread_in_%_of_r²SCAN's_distance": 0.7, "against_ZBL": "all stop the atoms closer together"}}, {"energy_eV": 300, "distance_Å": {"r²SCAN": 0.836, "LDA": 0.833, "PBE0": 0.836, "ωB97M-V": 0.836, "Hartree–Fock": 0.838, "MP2": 0.837, "CCSD(T)": 0.837, "ZBL": 0.855, "Kr–C": 0.822, "Molière": 0.89}, "formulas'_errors_in_%_of_r²SCAN's_distance": {"ZBL": 2.3, "Kr–C": -1.7, "Molière": 6.5}, "of_the_methods_but_Hartree–Fock": {"spread_in_%_of_r²SCAN's_distance": 0.5, "against_ZBL": "all stop the atoms closer together"}}, {"energy_eV": 1000, "distance_Å": {"r²SCAN": 0.594, "LDA": 0.592, "PBE0": 0.594, "ωB97M-V": 0.594, "Hartree–Fock": 0.594, "MP2": 0.594, "CCSD(T)": 0.594, "ZBL": 0.61, "Kr–C": 0.589, "Molière": 0.641}, "formulas'_errors_in_%_of_r²SCAN's_distance": {"ZBL": 2.7, "Kr–C": -0.8, "Molière": 7.9}, "of_the_methods_but_Hartree–Fock": {"spread_in_%_of_r²SCAN's_distance": 0.3, "against_ZBL": "all stop the atoms closer together"}}, {"energy_eV": 3000, "distance_Å": {"r²SCAN": 0.4152, "LDA": 0.4147, "PBE0": 0.4151, "ωB97M-V": 0.4152, "Hartree–Fock": 0.4155, "ZBL": 0.4258, "Kr–C": 0.4132, "Molière": 0.439}, "formulas'_errors_in_%_of_r²SCAN's_distance": {"ZBL": 2.5, "Kr–C": -0.5, "Molière": 5.7}, "of_the_methods_but_Hartree–Fock": {"spread_in_%_of_r²SCAN's_distance": 0.1, "against_ZBL": "all stop the atoms closer together"}}]}, "momentum_transfer_cross_section": {"about": "The classical scattering integral of 1 − cos θ over the impact area, at that energy in the centre-of-mass frame, by our own quadrature. A calculated curve counts only where it's positive, so the pair's attraction is left out. The nuclear stopping is the energy that the moving atom loses to one at rest, integrated over the impact area, and so is that area times half its loss in a head-on collision. It's for the elements' mean masses, and leaves out electronic stopping.", "values": [{"energy_eV": 100, "area_Å²": {"r²SCAN": 4.16, "LDA": 4.12, "PBE0": 4.16, "ωB97M-V": 4.16, "Hartree–Fock": 4.21, "MP2": 4.15, "CCSD(T)": 4.17, "ZBL": 4.58, "Kr–C": 4.14, "Molière": 4.62}, "formulas'_errors_in_%_of_r²SCAN's_area": {"ZBL": 10.2, "Kr–C": -0.5, "Molière": 11.2}, "nuclear_stopping": {"P on Hg": {"energy_in_the_laboratory_eV": 115, "eV_Å²": {"r²SCAN": 111.0, "ZBL": 123.0}}, "Hg on P": {"energy_in_the_laboratory_eV": 748, "eV_Å²": {"r²SCAN": 720.0, "ZBL": 794.0}}}}, {"energy_eV": 300, "area_Å²": {"r²SCAN": 2.61, "LDA": 2.59, "PBE0": 2.61, "ωB97M-V": 2.61, "Hartree–Fock": 2.62, "MP2": 2.61, "CCSD(T)": 2.61, "ZBL": 2.76, "Kr–C": 2.54, "Molière": 2.94}, "formulas'_errors_in_%_of_r²SCAN's_area": {"ZBL": 5.8, "Kr–C": -2.6, "Molière": 12.9}, "nuclear_stopping": {"P on Hg": {"energy_in_the_laboratory_eV": 346, "eV_Å²": {"r²SCAN": 209.0, "ZBL": 221.0}}, "Hg on P": {"energy_in_the_laboratory_eV": 2243, "eV_Å²": {"r²SCAN": 1360.0, "ZBL": 1430.0}}}}, {"energy_eV": 1000, "area_Å²": {"r²SCAN": 1.4, "LDA": 1.39, "PBE0": 1.4, "ωB97M-V": 1.4, "Hartree–Fock": 1.4, "MP2": 1.4, "CCSD(T)": 1.4, "ZBL": 1.46, "Kr–C": 1.36, "Molière": 1.61}, "formulas'_errors_in_%_of_r²SCAN's_area": {"ZBL": 4.3, "Kr–C": -2.9, "Molière": 15.2}, "nuclear_stopping": {"P on Hg": {"energy_in_the_laboratory_eV": 1154, "eV_Å²": {"r²SCAN": 374.0, "ZBL": 390.0}}, "Hg on P": {"energy_in_the_laboratory_eV": 7476, "eV_Å²": {"r²SCAN": 2420.0, "ZBL": 2530.0}}}}, {"energy_eV": 3000, "area_Å²": {"r²SCAN": 0.707, "LDA": 0.704, "PBE0": 0.706, "ωB97M-V": 0.707, "Hartree–Fock": 0.707, "ZBL": 0.743, "Kr–C": 0.698, "Molière": 0.811}, "formulas'_errors_in_%_of_r²SCAN's_area": {"ZBL": 5.2, "Kr–C": -1.2, "Molière": 14.8}, "nuclear_stopping": {"P on Hg": {"energy_in_the_laboratory_eV": 3463, "eV_Å²": {"r²SCAN": 567.0, "ZBL": 597.0}}, "Hg on P": {"energy_in_the_laboratory_eV": 22429, "eV_Å²": {"r²SCAN": 3670.0, "ZBL": 3860.0}}}}]}, "electronic_states": {"about": "In r²SCAN. The screening is the energy as a share of the bare nuclei's repulsion. The spin is the excess of electrons with one spin over those with the other, or 2S. Where S² is well over S(S + 1), the determinant mixes several spin states, and its spin needn't be the true ground state's. Other methods' spins are given where their lowest configuration's differs. A dipole is positive if the second atom's end is. The next configuration's energy is over the lowest's, and is given only where one that was run lies within 1 eV. It has to differ in its numbers of σ, π, δ or φ electrons, or of doubly filled orbitals.", "values": [{"distance_Å": 0.25, "screening": 0.16, "electrons": "35 σ, 40 π, 16 δ, 4 φ", "spin": 1, "S²": 0.76, "highest_filled_level_eV": -3.79, "dipole_D": 0.23, "starts_tried": 6}, {"distance_Å": 0.3, "screening": 0.123, "electrons": "35 σ, 40 π, 16 δ, 4 φ", "spin": 1, "S²": 0.76, "highest_filled_level_eV": -3.74, "dipole_D": 1.05, "starts_tried": 7}, {"distance_Å": 0.35, "screening": 0.097, "electrons": "35 σ, 40 π, 16 δ, 4 φ", "spin": 1, "S²": 0.75, "highest_filled_level_eV": -3.04, "dipole_D": 2.41, "starts_tried": 8}, {"distance_Å": 0.4, "screening": 0.0772, "electrons": "35 σ, 40 π, 16 δ, 4 φ", "spin": 1, "S²": 0.75, "highest_filled_level_eV": -2.54, "dipole_D": 3.34, "starts_tried": 8}, {"distance_Å": 0.45, "screening": 0.0617, "electrons": "35 σ, 40 π, 16 δ, 4 φ", "spin": 1, "S²": 0.75, "highest_filled_level_eV": -2.23, "dipole_D": 3.93, "starts_tried": 8}, {"distance_Å": 0.5, "screening": 0.0498, "electrons": "35 σ, 40 π, 16 δ, 4 φ", "spin": 1, "S²": 0.75, "highest_filled_level_eV": -2.06, "dipole_D": 4.16, "next_configuration_eV": 0.65, "starts_tried": 8}, {"distance_Å": 0.6, "screening": 0.0336, "electrons": "35 σ, 40 π, 16 δ, 4 φ", "spin": 1, "S²": 0.75, "highest_filled_level_eV": -2.06, "dipole_D": 2.72, "next_configuration_eV": 0.53, "starts_tried": 8}, {"distance_Å": 0.7, "screening": 0.0235, "electrons": "35 σ, 40 π, 16 δ, 4 φ", "spin": 1, "S²": 0.75, "highest_filled_level_eV": -3.17, "dipole_D": -1.0, "starts_tried": 7}, {"distance_Å": 0.8, "screening": 0.0165, "electrons": "35 σ, 40 π, 16 δ, 4 φ", "spin": 1, "S²": 0.75, "highest_filled_level_eV": -6.99, "dipole_D": 1.37, "starts_tried": 7}, {"distance_Å": 0.9, "screening": 0.0115, "electrons": "35 σ, 40 π, 16 δ, 4 φ", "spin": 1, "S²": 0.76, "highest_filled_level_eV": -6.38, "dipole_D": 1.43, "next_configuration_eV": 0.42, "starts_tried": 6}, {"distance_Å": 1.0, "screening": 0.00796, "electrons": "36 σ, 39 π, 16 δ, 4 φ", "spin": 1, "S²": 0.76, "highest_filled_level_eV": -6.05, "dipole_D": -0.03, "next_configuration_eV": 0.9, "starts_tried": 6}, {"distance_Å": 1.1, "screening": 0.00556, "electrons": "36 σ, 39 π, 16 δ, 4 φ", "spin": 1, "S²": 0.76, "highest_filled_level_eV": -5.68, "dipole_D": 0.52, "starts_tried": 6}, {"distance_Å": 1.2, "screening": 0.00391, "electrons": "36 σ, 39 π, 16 δ, 4 φ", "spin": 1, "S²": 0.76, "highest_filled_level_eV": -5.46, "dipole_D": 0.88, "starts_tried": 9}, {"distance_Å": 1.3, "screening": 0.00275, "electrons": "36 σ, 39 π, 16 δ, 4 φ", "spin": 1, "S²": 0.76, "highest_filled_level_eV": -5.32, "dipole_D": 1.17, "starts_tried": 9}, {"distance_Å": 1.4, "screening": 0.00193, "electrons": "36 σ, 39 π, 16 δ, 4 φ", "spin": 1, "S²": 0.76, "highest_filled_level_eV": -5.23, "dipole_D": 1.44, "starts_tried": 10}, {"distance_Å": 1.5, "screening": 0.00133, "electrons": "36 σ, 39 π, 16 δ, 4 φ", "spin": 1, "S²": 0.76, "highest_filled_level_eV": -5.16, "dipole_D": 1.71, "starts_tried": 10}, {"distance_Å": 1.6, "screening": 0.000906, "electrons": "36 σ, 39 π, 16 δ, 4 φ", "spin": 1, "S²": 0.76, "highest_filled_level_eV": -5.09, "dipole_D": 1.97, "starts_tried": 10}, {"distance_Å": 1.8, "screening": 0.000388, "electrons": "36 σ, 39 π, 16 δ, 4 φ", "spin": 1, "S²": 0.76, "highest_filled_level_eV": -4.96, "dipole_D": 2.42, "next_configuration_eV": 0.78, "starts_tried": 10}, {"distance_Å": 2.0, "screening": 0.00015, "electrons": "36 σ, 39 π, 16 δ, 4 φ", "spin": 1, "S²": 0.76, "highest_filled_level_eV": -4.82, "dipole_D": 2.78, "spin_in_other_methods": {"Hartree–Fock": 3}, "next_configuration_eV": 0.28, "starts_tried": 11}, {"distance_Å": 2.2, "screening": 4.68e-05, "electrons": "37 σ, 38 π, 16 δ, 4 φ", "spin": 3, "S²": 3.76, "highest_filled_level_eV": -4.77, "dipole_D": 0.15, "spin_in_other_methods": {"LDA": 1}, "next_configuration_eV": 0.16, "starts_tried": 14}, {"distance_Å": 2.4, "screening": -9.59e-06, "electrons": "37 σ, 38 π, 16 δ, 4 φ", "spin": 3, "S²": 3.76, "highest_filled_level_eV": -5.02, "dipole_D": 0.28, "next_configuration_eV": 0.55, "starts_tried": 13}, {"distance_Å": 2.6, "screening": -2.76e-05, "electrons": "37 σ, 38 π, 16 δ, 4 φ", "spin": 3, "S²": 3.76, "highest_filled_level_eV": -5.26, "dipole_D": 0.36, "next_configuration_eV": 0.88, "starts_tried": 12}]}, "convergence_with_the_basis": [{"distance_Å": 0.4, "r²SCAN_eV": {"double_zeta": 3364.6, "triple_zeta": 3335.2, "quadruple_zeta": 3331.2}, "triple_over_quadruple_in_%": 0.1}, {"distance_Å": 0.8, "r²SCAN_eV": {"double_zeta": 360.9, "triple_zeta": 356.2, "quadruple_zeta": 355.3}, "triple_over_quadruple_in_%": 0.3}, {"distance_Å": 1.4, "r²SCAN_eV": {"double_zeta": 24.65, "triple_zeta": 23.81, "quadruple_zeta": 23.69}, "triple_over_quadruple_in_%": 0.5}, {"distance_Å": 1.8, "r²SCAN_eV": {"double_zeta": 4.02, "triple_zeta": 3.723, "quadruple_zeta": 3.692}, "triple_over_quadruple_in_%": 0.8}], "against_VASP": {"about": "How close VASP's PAW files can come. These are other runs than those above: r²SCAN without spin and with Fermi smearing of 0.3 eV, for the pair and its atoms, so that both codes treat spin and occupations alike. The values are free energies. VASP had its PBE-made files, a cubic box of 11 Å and the stated cutoff. Its error is against PySCF with all electrons, and includes those of its frozen cores, its overlapping spheres, its cutoff and its box, and that of PySCF's basis. The box's reached 3.5% in tests with Cs, at 3 eV. VASP's error is given as a percentage only where the all-electron repulsion is over 3 eV. A null is a run that didn't converge or finish, as VASP's may not where its spheres overlap far.", "values": [{"distance_Å": 0.9, "all_electrons_eV": 218.9, "VASP_eV": {"P and Hg at 400 eV": 145.8, "P_h and Hg_sv_GW at 900 eV": 156.8}, "error_in_%": {"P and Hg at 400 eV": -33.4, "P_h and Hg_sv_GW at 900 eV": -28.4}}, {"distance_Å": 1.0, "all_electrons_eV": 136.0, "VASP_eV": {"P and Hg at 400 eV": 102.6, "P_h and Hg_sv_GW at 900 eV": 109.8}, "error_in_%": {"P and Hg at 400 eV": -24.5, "P_h and Hg_sv_GW at 900 eV": -19.3}}, {"distance_Å": 1.1, "all_electrons_eV": 85.75, "VASP_eV": {"P and Hg at 400 eV": 72.2, "P_h and Hg_sv_GW at 900 eV": 76.15}, "error_in_%": {"P and Hg at 400 eV": -15.8, "P_h and Hg_sv_GW at 900 eV": -11.2}}, {"distance_Å": 1.2, "all_electrons_eV": 54.74, "VASP_eV": {"P and Hg at 400 eV": 50.17, "P_h and Hg_sv_GW at 900 eV": 51.74}, "error_in_%": {"P and Hg at 400 eV": -8.4, "P_h and Hg_sv_GW at 900 eV": -5.5}}, {"distance_Å": 1.3, "all_electrons_eV": 35.07, "VASP_eV": {"P and Hg at 400 eV": 34.07, "P_h and Hg_sv_GW at 900 eV": 34.32}, "error_in_%": {"P and Hg at 400 eV": -2.8, "P_h and Hg_sv_GW at 900 eV": -2.1}}, {"distance_Å": 1.4, "all_electrons_eV": 22.29, "VASP_eV": {"P and Hg at 400 eV": 22.46, "P_h and Hg_sv_GW at 900 eV": 22.16}, "error_in_%": {"P and Hg at 400 eV": 0.8, "P_h and Hg_sv_GW at 900 eV": -0.6}}, {"distance_Å": 1.5, "all_electrons_eV": 13.86, "VASP_eV": {"P and Hg at 400 eV": 14.28, "P_h and Hg_sv_GW at 900 eV": 13.85}, "error_in_%": {"P and Hg at 400 eV": 3.1, "P_h and Hg_sv_GW at 900 eV": -0.1}}, {"distance_Å": 1.6, "all_electrons_eV": 8.281, "VASP_eV": {"P and Hg at 400 eV": 8.671, "P_h and Hg_sv_GW at 900 eV": 8.284}, "error_in_%": {"P and Hg at 400 eV": 4.7, "P_h and Hg_sv_GW at 900 eV": 0.0}}, {"distance_Å": 1.8, "all_electrons_eV": 2.246, "VASP_eV": {"P and Hg at 400 eV": 2.453, "P_h and Hg_sv_GW at 900 eV": 2.252}}, {"distance_Å": 2.0, "all_electrons_eV": -0.157, "VASP_eV": {"P and Hg at 400 eV": -0.049, "P_h and Hg_sv_GW at 900 eV": -0.144}}, {"distance_Å": 2.2, "all_electrons_eV": -0.944, "VASP_eV": {"P and Hg at 400 eV": -0.878, "P_h and Hg_sv_GW at 900 eV": -0.928}}]}, "run_times": ["a free atom's levels in PySCF, in r²SCAN and then Hartree–Fock, to choose its frozen core, 2 runs (1 atoms): 3 to 8 s each on 16 vCPUs (AMD EPYC).", "all-electron runs of a free atom in PySCF: a search of its configurations in r²SCAN, and then LDA, PBE0, ωB97M-V, Hartree–Fock, MP2 and CCSD(T), 2 runs (1 atoms): 6 to 48 s each on 16 vCPUs (AMD EPYC, Intel Xeon).", "all-electron runs of the pair at each distance in PySCF: a search of its configurations in r²SCAN, and then LDA, PBE0, ωB97M-V, Hartree–Fock, MP2 and CCSD(T) (2 atoms): 1,658 s on 32 vCPUs (AMD EPYC).", "a search of the pair's configurations, in all-electron Hartree–Fock in PySCF (2 atoms): 1,587 s on 16 vCPUs (AMD EPYC).", "all-electron r²SCAN single points without spin in PySCF, of the pair and its atoms (2 atoms): 141 s on 16 vCPUs (Intel Xeon)."]}